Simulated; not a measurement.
{"defect": "a vacancy of O", "passivant": "F", "place": "1.4 Å into the amorphous Al₂O₃ from interface 1, β-Ga₂O₃(-201) under amorphous Al₂O₃", "stack": "amorphous Al₂O₃ on β-Ga₂O₃(-201)", "series": ["the passivants of one O vacancy (at O264, a vacancy of O) in a stack of amorphous Al₂O₃ on β-Ga₂O₃(-201), by the passivant", "F at the O vacancy of amorphous Al₂O₃ in a stack of amorphous Al₂O₃ on β-Ga₂O₃(-201), by its depth at interface 1, β-Ga₂O₃(-201) under amorphous Al₂O₃"], "model": "The clean cell has 270 atoms and is 10.6 × 10.6 Å in the plane. It repeats 14 Å of β-Ga₂O₃ and 11 Å of amorphous Al₂O₃, with no vacuum. The periodic stack has 14 Å of β-Ga₂O₃(-201), at its own lattice, and 11 Å of amorphous Al₂O₃, with two abrupt interfaces and no hydrogen. The glass was melted and quenched between the crystal's faces, with springs to keep the crystal whole, on the learned potential NEP89, and then annealed on the learned potential PET-MAD, while a restraint kept the layers from polarising along the normal. This one was chosen from 8 that r²SCAN relaxed, by their energies, gaps, built-in fields and odd coordinations. r²SCAN aged it by keeping whichever of 350 local disturbances lowered it, and relaxed its atoms and its period. It keeps a mean in-plane tension of 4 GPa, the interfaces' own included. It is one model of many possible local structures. The Al₂O₃ has partly ordered, following the crystal, with its O in five planes, so it is no true glass, though its band edges are taken as the glass's.", "method": "Plane-wave PAW DFT in our DFT code, with waves that fade out about a cutoff of 510 eV and end at 561, the one k-point (¼, ¼, ¼) and 0.01 eV of Gaussian smearing. The meta-GGA r²SCAN and the screened hybrid HSE06 each relaxed all the atoms, at a fixed lattice. The learned potential PET-MAD, which knows no charge, relaxed 46 starts of the bare defect and 46 with the passivant, and proposed their forms. Rough neutral single points, and then the relaxed states' orbitals, suggested which charges could be stable with the Fermi level between about 0.0 and 5.8 eV on HSE06's scale below. No charge past ±4 was tried, nor past ±2 in a cell that differs from the clean one only by an O atom or an added H. r²SCAN relaxed the likeliest forms, and any that were built by rule, with the charge +2, +1 or 0 when bare and +1 or 0 with the passivant. In each charge that the bare defect or the passivated one held, it also relaxed any new form among the lowest two that another learned potential found from those forms and 32 or more distortions. For the bare and the passivated defect that search had two rounds, whose starts and forms are counted together, repeats included. The second had more and other distortions, and handed up to twice as many forms to r²SCAN. HSE06 relaxed the lowest of them, and further starts. Each charge's lowest state was then solved again with a free spin and a search for lower electronic states. A charge counts only if it stays at the defect, and its periodic images are removed by this study's own solution of Komsa and Pasquarello's model for layered dielectrics. The single points are only of the charges that HSE06 holds. So small a cell can't show a shallow level. A layer's band edges are calculated apart, in the same functional on a k-mesh, and lined up by the potential at its inner atoms. They are the bulk material's, and lack a thin layer's confinement, though a monolayer's are those of the lone sheet. A crystal's have r²SCAN's shift from spin–orbit coupling, which nothing else has, and a glass's lie in the tails of its bands. No energy has vibrations or temperature.", "known_errors": "Against 10 measured activation energies of H₂'s reaction with dangling bonds and of the H's loss, with zero-point terms, HSE06 was 0.35 eV off on average (16% of their size). That missed our marks, but beat predicting no change between like cases. The others' mean misses were: HISS 0.36 eV (17%), r²SCAN 0.39 eV (18%). At the Si and Ge of a channel, its barriers counted from H₂ in the gas were on average 0.33 eV too low (21%), and its energies to free an H atom 0.48 eV too high (18%). Some of the measured barriers count from H₂ dissolved in the oxide, which could move that first error by 0.1 eV (6%) either way. Those are all in Si, SiGe, SiC or SiO₂, and no other material's, passivant's or step's energy was checked. r²SCAN's anharmonic X–H stretches were on average 2.6% from 12 measured ones, some of them on free surfaces. That failed our check, as it did no better between like cases than predicting no change. Against 10 measured levels of dangling bonds at Si and SiC under SiO₂, HSE06 was 0.58 eV off on average (28% of the gap). That failed our check, as it did no better between like cases than predicting no change. On Si its +1/0 levels were on average 0.31 eV too low (28%), and its 0/−1 levels 0.13 eV too high (12%). On SiC those of a C adatom over a second-layer C, which may not be the measured centre, were 2.01 eV too high (62%). Against 46 measured levels of main-group defects in bulk crystals, placed in the middle of such stacks' channels, HSE06 gave a value for 43, and was 0.13 eV off on average (7% of the gap). That missed our marks, but beat predicting no change between like cases. Against 24 measured levels of transition metals placed likewise, HSE06 was 0.18 eV off on average (13% of the gap). That passed our check. Against 9 measured levels in insulators, which are less surely assigned, HSE06 gave a value for 7, and was 0.54 eV off on average (8% of the insulator's calculated gap), mostly too low. That missed our marks, but beat predicting no change between like cases. Against 36 measured valence offsets at insulators, HSE06 was 0.73 eV off on average (36% of their size), mostly too low. That missed our marks, but beat predicting no change between like cases. HSE06's isotropic hyperfine couplings were a median of 22% from 9 measured ones. That missed our marks, but beat predicting no change between like cases. This stack's HSE06 barrier for holes from β-Ga₂O₃ into amorphous Al₂O₃, as a mean over its interfaces, is 0.77 eV (14% of the latter layer's calculated gap) under the median of 3 laboratories' measurements, which span 0.8 eV. A 4×4 k-mesh moved r²SCAN's formation energies of seven defects by up to 0.03 eV (about 1%) in a stack on Si that is 12 Å wide, and a Si vacancy's by 0.18 eV (about 5%) in one of 11 Å. The search for forms had one round unless the method says two, and it can miss a lower one, above all in a glass. After one round, a harder search put some charge over 0.1 eV lower in r²SCAN in 18 of 70 random defects, by 0.55 eV on average (19% of those formation energies) and up to 1.3. After two, a third round did so in 8 of 50 others, by 0.47 eV on average (23% of those formation energies) and up to 1.0. A state with fewer than two unpaired electrons had our DFT code's light search for lower electronic states, and its standard one lowered none of 180 such states. In 139 defects, VASP's r²SCAN levels on the same structures differed by 0.02 eV on average (0.8% of the first layer's HSE06 gap). In 73 cases drawn at random, a wider search from another seed found a passivated form over 0.1 eV lower in r²SCAN for 21, by up to 3.44 eV (74% of its binding energy). In 69 cases, VASP's r²SCAN binding energy on the same structures differed by 0.03 eV on average (0.5%).", "notes": ["The lone interstitial: In HSE06's charge −1 it brings the new bonds Al167–F271, Al186–F271 and Al197–F271. Charge +2 and +1 is lower in part of the gap, with holes in a new bond between two of the stack's anions beside the F.", "In HSE06 the valence band of amorphous Al₂O₃ reaches into the gap of β-Ga₂O₃, to 0.68 eV, so a level or a Fermi level under that lies in that band.", "Bare: No vacancy was annealed. An ionic glass can close up around an ionised one, so charge +2 may reach lower forms, which would raise its levels. In two bulk cells of amorphous IGZO, anneals gained 0.5 to 0.9 eV, though much of that may have been the glass's own ageing.", "Bare: The defect may have further levels in its own layer's wider gap, since a charge whose orbital lies in the bands of β-Ga₂O₃ can't be kept on it here.", "With the passivant: Other charges were tried only in r²SCAN, which gave none that HSE06 took up. This cell can't show a shallow level.", "With the passivant: The defect may have further levels in its own layer's wider gap, since a charge whose orbital lies in the bands of β-Ga₂O₃ can't be kept on it here."], "conventions": "Edges, levels and orbitals count from each functional's own valence edge of β-Ga₂O₃, where that layer comes nearest to the bare defect, though a lone interstitial inside that layer counts from the edge at its own place. A built-in field makes that edge vary with depth, which moves any energy that changes the charge. A binding energy is what it takes to remove the passivant, and a reaction energy is negative where passivation gives energy off. An energy at an edge or at mid-gap has the Fermi level there in β-Ga₂O₃, and each defect in its lowest held charge. Atoms keep their numbers in the clean stack, added ones follow those, and z runs across the layers. Each near atom is at its periodic image nearest the defect, so a bond may cross the cell's edge. An IAO charge is an atom's charge in our DFT code's intrinsic atomic orbitals.", "band_edges_eV": {"HSE06": {"β-Ga₂O₃": {"valence": 0.0, "conduction": 4.19}, "amorphous Al₂O₃": {"valence": 0.68, "conduction": 6.12}}, "HISS": {"β-Ga₂O₃": {"valence": 0.0, "conduction": 5.35}, "amorphous Al₂O₃": {"valence": 0.74, "conduction": 7.25}}, "TASK": {"β-Ga₂O₃": {"valence": 0.0, "conduction": 4.22}, "amorphous Al₂O₃": {"valence": 0.73, "conduction": 6.85}}, "r²SCAN": {"β-Ga₂O₃": {"valence": 0.0, "conduction": 3.02}, "amorphous Al₂O₃": {"valence": 0.67, "conduction": 5.04}}, "G₀W₀ from HSE06, in the bulk crystal, on HSE06's scale, with no like correction to the defect's levels": {"known_error": "G₀W₀'s edges aren't shown to be better than the hybrids'. It has no vertex terms or vibrations, its gap of Si is 1.41 eV, or 26% over the 1.12 measured at room temperature, and a start from r²SCAN made seven crystals' gaps 6 to 15% narrower.", "β-Ga₂O₃": {"valence": -1.09, "conduction": 4.38}}}, "binding_energy_eV": {"against a free F atom": {"with both in charge +1": {"HSE06": 7.47, "HISS": 7.69, "r²SCAN": 7.78}, "at the valence edge": {"HSE06": 3.31, "HISS": 2.76, "r²SCAN": 4.57}, "at mid-gap": {"HSE06": 5.4, "HISS": 5.44, "r²SCAN": 6.08}, "at the conduction edge": {"HSE06": 6.78, "HISS": 6.68, "r²SCAN": 7.45}}, "against interstitial F, as found at one place 5.2 Å into the amorphous Al₂O₃": {"at the valence edge, with that as the fluoride ion": {"HSE06": 3.73, "r²SCAN": 3.85}, "at mid-gap, with that as the fluoride ion": {"HSE06": 3.73, "r²SCAN": 3.85}, "at the conduction edge, with that as the fluoride ion": {"HSE06": 3.01, "r²SCAN": 3.71}, "at the valence edge, with that in its lowest charge, which in HSE06 is +2": {"HSE06": -1.98}}}, "reaction_energy_at_mid-gap_eV": {"exchanging atoms with F₂ molecules": {"HSE06": -4.63, "HISS": -4.79, "r²SCAN": -5.22}, "from HF, giving off 1/2 H₂": {"HSE06": -1.72, "HISS": -1.75, "r²SCAN": -2.41}}, "effect on the gap of β-Ga₂O₃": {"bare, it has a deep level in the gap; with the passivant, it has the charge +1 across the gap, as a fixed charge or an ionised donor": ["HSE06", "HISS", "r²SCAN"]}, "lowest_held_charges_as_the_Fermi_level_rises_through_that_gap": {"bare": {"HSE06": ["+2", "0"], "HISS": ["+2", "0"], "TASK": ["+2", "0"], "r²SCAN": ["+2", "0"]}, "passivated": {"HSE06": ["+1"], "HISS": ["+1"], "r²SCAN": ["+1"]}}, "charge_transition_levels_eV": {"bare": {"+2/+1, which are never the lowest together in HSE06": {"HSE06": 4.17, "HISS": 4.93, "TASK": 3.59, "r²SCAN": 3.21}, "+2/0": {"HSE06": 3.83, "HISS": 4.63, "TASK": 3.24, "r²SCAN": 2.95}, "+1/0, which are never the lowest together in HSE06": {"HSE06": 3.5, "HISS": 4.34, "TASK": 2.89, "r²SCAN": 2.69}}, "passivated": "No deep level was found."}, "agreement_of_the_functionals": {"spread_of_the_binding_energy_at_mid-gap": "0.68 eV, or 13% of HSE06's binding energy", "all_give_the_reaction_with_the_elements_one_sign": true, "all_give_one_effect_on_the_gap": true}, "bare_at_mid-gap_in_HSE06": [{"charge": "+2", "net_spin_moment_mu_B": 0, "atoms": [{"atom": "Al182", "bonds_angstrom": {"O223": 1.764, "O126": 1.782, "O256": 1.798, "O148": 2.043}, "bond_angles_degrees": [85.4, 91.4, 106.2, 113.2, 113.6, 144.2], "iao_charge": 1.34, "iao_charge_in_the_clean_stack": 1.35}, {"atom": "Al179", "bonds_angstrom": {"O261": 1.798, "O210": 1.835, "O269": 1.87, "O233": 1.898, "O251": 1.926}, "iao_charge": 1.33, "iao_charge_in_the_clean_stack": 1.28}, {"atom": "Al193", "bonds_angstrom": {"O261": 1.778, "O232": 1.817, "O246": 1.819, "O221": 1.896}, "bond_angles_degrees": [93.2, 96.7, 99.8, 106.3, 113.0, 140.3], "iao_charge": 1.34, "iao_charge_in_the_clean_stack": 1.28}, {"atom": "Al175", "bonds_angstrom": {"O248": 1.713, "O230": 1.75, "O212": 1.835, "O211": 1.942}, "bond_angles_degrees": [82.7, 89.2, 112.2, 115.9, 121.1, 139.9], "iao_charge": 1.37, "iao_charge_in_the_clean_stack": 1.34}, {"atom": "O261", "bonds_angstrom": {"Al193": 1.778, "Al179": 1.798, "Al152": 2.049}, "bond_angles_degrees": [104.7, 108.3, 138.0], "iao_charge": -0.87, "iao_charge_in_the_clean_stack": -0.85}, {"atom": "Al181", "bonds_angstrom": {"O240": 1.881, "O250": 1.893, "O210": 1.91, "O253": 1.918, "O233": 1.993}, "iao_charge": 1.3, "iao_charge_in_the_clean_stack": 1.28}, {"atom": "O211", "bonds_angstrom": {"Al152": 1.895, "Al175": 1.942, "Al162": 1.964}, "bond_angles_degrees": [91.0, 99.1, 131.2], "iao_charge": -0.86, "iao_charge_in_the_clean_stack": -0.87}], "distances_across_the_defect_angstrom": {"Al179–Al193": 3.34, "Al182–Al179": 4.42, "Al182–Al193": 4.65}, "new_bonds_angstrom": {"O148–Al182": 2.04, "Al175–O211": 1.94}, "broken_bonds_angstrom": {"Al175–O261": 3.11, "Al181–O211": 2.47}, "largest_move_of_a_host_atom_angstrom": {"within 5 Å": 1.33, "beyond": 0.31}, "included_correction_for_periodic_images_eV": 0.36}], "passivated_in_HSE06": [{"charge": "+1", "net_spin_moment_mu_B": 0, "atoms": [{"atom": "F271", "bonds_angstrom": {"Al182": 1.861, "Al179": 1.989}, "bond_angles_degrees": [128.6], "iao_charge": -0.46}], "new_bonds_angstrom": {"Al179–F271": 1.99, "Al182–F271": 1.86}, "largest_move_of_a_host_atom_angstrom": {"within 5 Å": 0.23, "beyond": 0.06}, "included_correction_for_periodic_images_eV": 0.11, "near_atoms_angstrom": {"F271": [0.0, 0.0, 0.0], "Al182": [1.19, -1.22, -0.76], "Al179": [0.4, 1.71, 0.93], "Al193": [-1.83, -0.44, 1.28], "O223": [2.65, -0.49, -0.1], "O261": [-1.35, 1.37, 1.89], "O269": [1.47, 0.75, 2.14], "O256": [0.65, -2.76, -0.15], "O233": [-0.71, 2.77, -0.11], "O266": [-2.84, 0.71, -0.01], "O221": [-2.11, -2.03, 0.08], "O251": [2.07, 2.09, -0.11], "O246": [-0.85, -1.52, 2.42], "O126": [1.18, -1.23, -2.52], "O136": [-1.58, -0.58, -2.59], "O137": [0.58, 1.52, -2.64], "Al169": [2.79, -0.41, 1.72]}}], "higher_forms_with_the_passivant": {"charge +1": {"r²SCAN": [{"eV_higher": 0.21, "net_spin_moment_mu_B": 0, "new_bonds_angstrom": {"O148–Al182": 2.09, "Al179–F271": 1.83, "Al193–F271": 1.87}}, {"eV_higher": 0.73, "net_spin_moment_mu_B": 0, "new_bonds_angstrom": {"Al175–O211": 1.93, "Al179–F271": 1.87, "Al182–F271": 1.81, "Al193–O212": 1.87}, "broken_bonds_angstrom": {"Al175–O212": 2.41, "Al193–O221": 3.68, "Al193–O266": 3.09}}]}}, "charges_tried_and_not_held_with_the_passivant": {"r²SCAN": {"0": "an electron lay in the stack's own empty states, wholly or in part"}}, "run_times": ["r²SCAN relaxation in our DFT code, 29 runs (269 to 271 atoms): 60 to 954 s each on 16 vCPUs (AMD EPYC, AMD EPYC 9755, AMD EPYC 9R45, Intel Xeon, Intel Xeon 6975P-C, Intel Xeon Platinum 8488C).", "search of the defect's forms with the learned potential PET-MAD, 6 runs (269 to 271 atoms): 131 to 406 s each on 16 vCPUs (AMD EPYC, Intel Xeon).", "r²SCAN single point with a search for lower states in our DFT code, 3 runs (270 to 271 atoms): 108 to 770 s each on 16 vCPUs (AMD EPYC, Intel Xeon).", "r²SCAN rough single points on the proposed forms in our DFT code, 14 runs (269 to 271 atoms): 27 to 938 s each on 16 vCPUs (AMD EPYC, AMD EPYC 9755, Intel Xeon, Intel Xeon 6975P-C).", "r²SCAN relaxation in our DFT code, 13 runs (269 to 270 atoms): 10 to 19 s each on one H100.", "relaxations with a learned potential, and not DFT, 12 runs (269 to 271 atoms): 8 to 19 s each on one shared H100.", "r²SCAN single point with a search for lower states in our DFT code, 4 runs (269 to 270 atoms): 11 to 14 s each on one H100.", "HSE06 relaxation in our DFT code, 7 runs (270 to 271 atoms): 278 to 3,979 s each on 16 vCPUs (AMD EPYC, Intel Xeon, Intel Xeon 6975P-C).", "HSE06 single point with a search for lower states in our DFT code, 5 runs (270 to 271 atoms): 558 to 1,816 s each on 32 vCPUs (AMD EPYC, AMD EPYC 9755, Intel Xeon).", "HSE06 relaxation in our DFT code, 4 runs (269 to 270 atoms): 15 to 25 s each on one H100.", "HSE06 single point with a search for lower states in our DFT code, 4 runs (269 to 270 atoms): 35 to 38 s each on one H100.", "HISS single point with a search for lower states in our DFT code, 4 runs (269 to 270 atoms): 50 to 52 s each on one H100.", "HISS single point with a search for lower states in our DFT code (270 atoms): 734 s on 32 vCPUs (AMD EPYC).", "TASK single point with a search for lower states in our DFT code, 3 runs (269 atoms): 12 to 15 s each on one H100.", "TASK single point with a search for lower states in our DFT code (270 atoms): 107 s on 16 vCPUs (AMD EPYC)."]}